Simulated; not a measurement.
{"formula": "RhSbAs", "space_group": "P2_1/c", "property": "large polarons", "method": {"name": "r²SCAN, by Fröhlich's model and Feynman's solution of it, from the band masses, the Born charges and the vibrations at Γ", "program": "dft", "known_error": "In our tests on six simple semiconductors and halides, the electrons' coupling lay within 20% of the value that follows from measurements in five (listed by Devreese, arXiv:cond-mat/0004497) and was half of it in CuCl (whose measured phonon we took from memory), and holes, edges of d or f bands and compounds of Pb, Bi or Po weren't tested."}, "notes": ["Spin–orbit coupling is left out. Where an edge is made of the levels of Sb or As, other than s levels, it can change that carrier's mass severalfold, and the other values change with the mass.", "Masses are in electron masses, at the polar phonons' energy from each band edge, and α is the Fröhlich coupling. The model leaves out short-range forces, which can trap a carrier whatever its α.", "Here k is in the reciprocal vectors of the cell that is given."], "caution": "Some of these results are doubtful; see the notes after them.", "values": {"electron_frohlich_coupling": null, "electron_polaron_binding_meV": null, "electron_polaron_mass_m_e": null, "hole_frohlich_coupling": null, "hole_polaron_binding_meV": null, "hole_polaron_mass_m_e": null, "mean_longitudinal_polar_phonon_meV": 28}, "structure": {"cell": {"a": 6.384, "b": 6.352, "c": 6.433, "beta": 114.83}, "sites": [["Rh", "4e", 0.2152, 0.008, 0.2062], ["Sb", "4e", 0.3445, 0.6285, 0.134], ["As", "4e", 0.1524, 0.1368, 0.8252]], "relaxed_in": "r²SCAN", "starting_structure": "a calculated one from the Materials Project"}, "ground_state": {"method": "r²SCAN", "program": "dft", "energy_above_hull_meV_per_atom": 0, "magnetic_order": "none"}, "notes_on_the_results": {"notes": ["ε∞ is 25.80 and ε₀ is 34.6, and 1/ε∞ − 1/ε₀, as a mean over directions, is 0.00995. The longitudinal polar modes that screen most lie between 19 and 35 meV.", "Electrons, at a point near k = (0.45, 0.46, −0.48): the conductivity mass is 0.32, and α uses ⟨√m⟩² = 0.43. Summed over the polar modes, α is 0.15, and with a mean phonon of 28 meV the length √(ħ/2mω) is 17.7 Å. The polaron is bound by 4.2 meV, and its mass is 0.33. With the band's anisotropy, the coupling is taken to add to the polaron's mass as α = 0.21 would in a round band. By direction and band, the masses run from about 0.12 to 1.2 or more, so one mass stands for them only roughly. None of these numbers for the electrons counts as a value, since in r²SCAN another valley at the zone-boundary point k = (0.5, 0, 0), or a flat stretch of the band, lies within 0.05 eV of their edge, and the model leaves that out.", "Holes, at a point near k = (0.35, 0, 0.27): the conductivity mass is 0.41, and α uses ⟨√m⟩² = 0.43. Summed over the polar modes, α is 0.15, and with a mean phonon of 28 meV the length √(ħ/2mω) is 17.9 Å. The polaron is bound by 4.0 meV, and its mass is 0.42. None of these numbers for the holes counts as a value, since in r²SCAN another valley at a point near k = (0.38, 0.47, −0.56), or a flat stretch of the band, lies within 0.05 eV of their edge, and the model leaves that out.", "With so narrow a calculated gap, ε∞ and a light band's mass can be far off, and the polarons' values with them.", "The remaining notes are on the crystal's structure and ground state.", "In r²SCAN, a gap as narrow as this crystal's is often half the real one, or less."]}, "run_times": {"this_property": ["r²SCAN DFPT Γ-point phonons, permittivity and Born charges with their ground state (12 atoms, 180 k-points, 810-point k-mesh for the density and further k-points of its own for the field's response): 5.2 min on 16 vCPUs (AMD EPYC).", "r²SCAN single point with band energies, 2 runs (12 atoms, 90 k-points): 20 s (bands at 197 k-points) and 51 s (bands at 393 k-points) on 16 vCPUs (Intel Xeon).", "r²SCAN single point with band energies, 8 runs (12 atoms, 90 k-points): from 7 s (bands at 1 k-point) to 34 s (bands at 27 k-points) on 4 vCPUs, summing to 2.7 min.", "Together these used 1.9 vCPU-hours."]}}